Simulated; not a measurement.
{"formula": "SbOF", "space_group": "Pnma", "property": "infrared spectrum", "method": {"name": "r²SCAN+rVV10, from the harmonic vibrations at Γ and the Born charges, with the response to a field in r²SCAN", "program": "dft", "known_error": "In our tests of r²SCAN on 200 measured infrared and Raman lines of 41 crystals, half of the frequencies were within 1.6% and nine in ten within 7%, soft ones worst, but no intensity was compared with a measurement."}, "notes": ["By symmetry, the optical modes are 6Ag + 3B1g + 6B2g + 3B3g, seen in Raman spectra alone; 5B1u + 2B2u + 5B3u, seen in infrared spectra alone; and 3Au, seen in neither.", "The lines are at their harmonic, transverse frequencies. Stability away from Γ wasn't calculated. Intensities are areas, averaged over directions and for a mole of the formula as it's written. A relative one has the largest as 100, and is null where symmetry forbids the line. Brackets give the direction of the field that is absorbed. Only the main shares of the kinetic energy are given. A line with no motion named may still stretch bonds.", "The values leave out spin–orbit coupling.", "The remaining notes are on the crystal's structure and ground state.", "The gap in r²SCAN+rVV10 is typically 20 to 30% too narrow, by our tests."], "caution": "Some of these results are doubtful; see the notes after them.", "structure": {"cell": {"a": 8.861, "b": 4.074, "c": 5.36}, "sites": [["Sb", "4c", 0.0718, 0.25, 0.2188], ["O", "4c", 0.4426, 0.25, 0.5891], ["F", "4c", 0.2666, 0.25, 0.0428]], "relaxed_in": "r²SCAN+rVV10", "starting_structure": "a measured one from the Crystallography Open Database"}, "values": {"infrared_active_lines": 12, "strongest_line_cm-1": 288, "its_intensity_km_per_mol": 641, "total_intensity_km_per_mol": 2106, "highest_polar_longitudinal_frequency_cm-1": 664, "lines": [{"frequency_cm-1": 44, "symmetry": "Au", "relative_intensity": null, "raman_active": false, "kinetic_energy": "Sb 89%"}, {"frequency_cm-1": 52, "symmetry": "B3u (∥ a)", "relative_intensity": 0, "raman_active": false, "kinetic_energy": "Sb 85%"}, {"frequency_cm-1": 65, "symmetry": "B1u (∥ c)", "relative_intensity": 0, "raman_active": false, "kinetic_energy": "F 50%, Sb 29%, O 22%"}, {"frequency_cm-1": 70, "symmetry": "Ag", "relative_intensity": null, "raman_active": true, "kinetic_energy": "Sb 64%, F 31%"}, {"frequency_cm-1": 97, "symmetry": "B2g", "relative_intensity": null, "raman_active": true, "kinetic_energy": "Sb 61%, F 37%"}, {"frequency_cm-1": 102, "symmetry": "B3g", "relative_intensity": null, "raman_active": true, "kinetic_energy": "Sb 98%"}, {"frequency_cm-1": 103, "symmetry": "B1g", "relative_intensity": null, "raman_active": true, "kinetic_energy": "Sb 96%"}, {"frequency_cm-1": 112, "symmetry": "B1u (∥ c)", "relative_intensity": 2, "raman_active": false, "kinetic_energy": "Sb 55%, F 42%"}, {"frequency_cm-1": 119, "symmetry": "B3u (∥ a)", "relative_intensity": 2, "raman_active": false, "kinetic_energy": "F 82%"}, {"frequency_cm-1": 138, "symmetry": "B2g", "relative_intensity": null, "raman_active": true, "kinetic_energy": "F 63%, Sb 35%"}, {"frequency_cm-1": 144, "symmetry": "Ag", "relative_intensity": null, "raman_active": true, "kinetic_energy": "F 72%, Sb 28%"}, {"frequency_cm-1": 147, "symmetry": "B2u (∥ b)", "relative_intensity": 98, "raman_active": false, "kinetic_energy": "F 62%, Sb 21%, O 17%", "motion": "stretches Sb–O"}, {"frequency_cm-1": 169, "symmetry": "Au", "relative_intensity": null, "raman_active": false, "kinetic_energy": "F 74%, O 17%"}, {"frequency_cm-1": 184, "symmetry": "B3g", "relative_intensity": null, "raman_active": true, "kinetic_energy": "F 97%"}, {"frequency_cm-1": 193, "symmetry": "B1g", "relative_intensity": null, "raman_active": true, "kinetic_energy": "F 96%"}, {"frequency_cm-1": 218, "symmetry": "B2g", "relative_intensity": null, "raman_active": true, "kinetic_energy": "O 76%, Sb 21%"}, {"frequency_cm-1": 218, "symmetry": "Ag", "relative_intensity": null, "raman_active": true, "kinetic_energy": "O 74%, Sb 21%"}, {"frequency_cm-1": 246, "symmetry": "Ag", "relative_intensity": null, "raman_active": true, "kinetic_energy": "Sb 72%, O 22%"}, {"frequency_cm-1": 264, "symmetry": "B2g", "relative_intensity": null, "raman_active": true, "kinetic_energy": "Sb 69%, O 21%"}, {"frequency_cm-1": 276, "symmetry": "Au", "relative_intensity": null, "raman_active": false, "kinetic_energy": "O 77%, F 21%", "motion": "stretches Sb–O"}, {"frequency_cm-1": 288, "symmetry": "B2u (∥ b)", "relative_intensity": 100, "raman_active": false, "kinetic_energy": "O 73%, F 26%", "motion": "stretches Sb–O"}, {"frequency_cm-1": 315, "symmetry": "B1u (∥ c)", "relative_intensity": 7, "raman_active": false, "kinetic_energy": "O 76%"}, {"frequency_cm-1": 318, "symmetry": "B3u (∥ a)", "relative_intensity": 0, "raman_active": false, "kinetic_energy": "O 75%, F 18%"}, {"frequency_cm-1": 458, "symmetry": "B3u (∥ a)", "relative_intensity": 69, "raman_active": false, "kinetic_energy": "F 73%", "motion": "stretches Sb–F"}, {"frequency_cm-1": 486, "symmetry": "Ag", "relative_intensity": null, "raman_active": true, "kinetic_energy": "F 87%", "motion": "stretches Sb–F"}, {"frequency_cm-1": 511, "symmetry": "B1u (∥ c)", "relative_intensity": 11, "raman_active": false, "kinetic_energy": "F 85%, Sb 15%", "motion": "stretches Sb–F"}, {"frequency_cm-1": 573, "symmetry": "B2g", "relative_intensity": null, "raman_active": true, "kinetic_energy": "F 87%", "motion": "stretches Sb–F"}, {"frequency_cm-1": 589, "symmetry": "B3u (∥ a)", "relative_intensity": 0, "raman_active": false, "kinetic_energy": "O 78%", "motion": "stretches Sb–O"}, {"frequency_cm-1": 596, "symmetry": "B1u (∥ c)", "relative_intensity": 38, "raman_active": false, "kinetic_energy": "O 89%", "motion": "stretches Sb–O"}, {"frequency_cm-1": 602, "symmetry": "Ag", "relative_intensity": null, "raman_active": true, "kinetic_energy": "O 98%", "motion": "stretches Sb–O"}, {"frequency_cm-1": 604, "symmetry": "B2g", "relative_intensity": null, "raman_active": true, "kinetic_energy": "O 98%", "motion": "stretches Sb–O"}, {"frequency_cm-1": 619, "symmetry": "B1g", "relative_intensity": null, "raman_active": true, "kinetic_energy": "O 100%", "motion": "stretches Sb–O"}, {"frequency_cm-1": 619, "symmetry": "B3g", "relative_intensity": null, "raman_active": true, "kinetic_energy": "O 99%", "motion": "stretches Sb–O"}]}, "ground_state": {"method": "r²SCAN+rVV10", "program": "dft", "energy_above_hull_meV_per_atom": 0, "magnetic_order": "none"}, "notes_on_the_results": {"notes": ["The second strongest line, at 147 cm⁻¹, is 98% as strong as the strongest, so a small error could make them change places.", "The Born charges, as means over directions and each element's atoms, are 3.75 for Sb, −2.34 for O and −1.40 for F."]}, "run_times": {"this_property": ["r²SCAN+rVV10 finite-difference Γ-point phonons with their ground state (12 atoms, 48 k-points): 27 s on 16 vCPUs (AMD EPYC).", "r²SCAN DFPT permittivity and Born charges with their ground state (12 atoms, 48 k-points, further k-points of its own for the field's response): 11 s on 16 vCPUs (AMD EPYC).", "Together these used 10 vCPU-minutes."]}}